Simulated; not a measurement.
{"formula": "Na4Sc3CrTe8", "space_group": "R-3m", "property": "electric field gradients and quadrupole couplings", "method": {"name": "r²SCAN+rVV10", "program": "dft", "known_error": "In our tests on 74 crystals, none a known magnet or with a U, 83 quadrupole couplings lay typically 10% from the measured ones, but small ones can be far off, and in four salts with nearly degenerate d orbitals Fe's Mössbauer splittings were mostly 1.6 to 3 times too large."}, "notes": ["The gradients are for atoms at rest. Vzz is the tensor's principal value of largest size. A coupling is the size of eQVzz/h, for the isotope's tabulated quadrupole moment Q (Stone, IAEA, INDC(NDS)-0833, 2021). A site's number counts its element's sites in the structure's order.", "Spin–orbit coupling is left out, which can move the gradients at and beside Te. In our tests it moved some heavy elements' by next to nothing, and Bi's in Bi₂Se₃ by over half.", "The gradients are those of the magnetic state, whose order, uneven filling of the orbitals or slight distortion can give a site a gradient or an asymmetry that the structure's symmetry forbids. Where it makes a site's atoms differ, the largest is given. An NQR line leaves out the hyperfine field of that order, which would split it.", "The remaining notes are on the crystal's structure and ground state.", "The ground state's band edges weren't searched for again with spin–orbit coupling, so its gap with that may be too wide. The ground state's two gaps alone don't show whether spin–orbit coupling has inverted the bands.", "Without a U, the gap in r²SCAN+rVV10 of a compound with moments on an open d shell can be several times too narrow.", "With spin–orbit coupling a gap in r²SCAN+rVV10 is usually too narrow, unless the bands are inverted, so it needn't be nearer the real one than the gap without.", "r²SCAN+rVV10 can choose the wrong magnetic order, or give one to a crystal that really has none."], "values": {"sites": {"Na1": {"Vzz_1e21_V_per_m2": -0.094, "asymmetry": 0.04, "Vzz_axis": "along c", "isotope": "23Na", "quadrupole_coupling_size_MHz": 0.235, "highest_NQR_line_MHz": 0.118}, "Na2": {"Vzz_1e21_V_per_m2": -0.159, "asymmetry": 0.51, "isotope": "23Na", "quadrupole_coupling_size_MHz": 0.4, "highest_NQR_line_MHz": 0.208}, "Sc": {"Vzz_1e21_V_per_m2": 0.48, "asymmetry": 0.3, "isotope": "45Sc", "quadrupole_coupling_size_MHz": 2.57, "highest_NQR_line_MHz": 0.545}, "Cr": {"Vzz_1e21_V_per_m2": -0.4, "asymmetry": 0.07, "isotope": "53Cr", "quadrupole_coupling_size_MHz": 1.45, "highest_NQR_line_MHz": 0.727}, "Te1": {"Vzz_1e21_V_per_m2": -0.23, "asymmetry": 0.05}, "Te2": {"Vzz_1e21_V_per_m2": 16.4, "asymmetry": 0.02}}}, "structure": {"cell": {"a": 8.342, "c": 22.177}, "sites": [["Na", "3a", 0, 0, 0], ["Na", "9e", 0.5, 0, 0], ["Sc", "9d", 0.5, 0, 0.5], ["Cr", "3b", 0, 0, 0.5], ["Te", "6c", 0, 0, 0.2414], ["Te", "18h", 0.1609, 0.8391, 0.5723]], "relaxed_in": "r²SCAN+rVV10", "starting_structure": "a calculated one from the Alexandria database"}, "ground_state": {"method": "r²SCAN+rVV10", "program": "dft", "energy_above_hull_meV_per_atom": 20, "magnetic_order": "antiferromagnetic"}, "run_times": {"this_property": ["r²SCAN+rVV10 single point with electric field gradients (32 atoms, 54 k-points, spin-polarised): 87 s on 16 vCPUs (Intel Xeon)."]}}